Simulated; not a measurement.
{"formula": "TlSe", "space_group": "I4/mcm", "property": "sound speeds, the Debye temperature, and rough estimates of the thermal conductivity", "method": {"name": "Christoffel's equation for sound, starting from the crystal as relaxed in rev-vdW-DF2", "program": "VASP 6.6.1", "run_in": "rev-vdW-DF2", "by_quantity": ["Debye temperature, longitudinal speed of sound, transverse speed of sound: rev-vdW-DF2, from the elastic constants"], "in_general": "The elastic constants, from strained cells in the ground state's own method, give the speeds and the Debye temperature. Cahill's model gives the conductivity of a glass, and Slack's formula a rough one for the crystal, with no scattering calculated and the anharmonicity guessed from Poisson's ratio. In our test on 51 measured crystals, with r²SCAN's elastic constants, Slack's was typically off by a factor of 2.6, either way. The ground state's own program gives the stresses. Our own scripts fit the elastic constants to them, and apply the published formulas."}, "structure": {"cell": {"a": 8.056, "c": 7.077}, "sites": [["Tl", "4a", 0, 0, 0.25], ["Tl", "4b", 0, 0.5, 0.25], ["Se", "8h", 0.1827, 0.6827, 0]], "relaxed_in": "rev-vdW-DF2", "starting_structure": "a measured one from the Crystallography Open Database"}, "values": {"longitudinal_sound_speed_of_a_polycrystal_in_km/s": 2.31, "shear_sound_speed_of_a_polycrystal_in_km/s": 1.27, "Debye_mean_of_the_sound_speeds_in_km/s": 1.4, "highest_sound_speed_in_any_direction_in_km/s": 2.79, "lowest_sound_speed_in_any_direction_in_km/s": 1.18, "acoustic_impedance_of_a_polycrystal_in_MRayl": 19.0, "Debye_temperature_from_the_elastic_constants_in_K": 136, "least_lattice_thermal_conductivity_at_300_K_by_Cahill's_model_in_W/(m_K)": 0.28, "lattice_thermal_conductivity_at_300_K_by_Slack's_formula_in_W/(m_K)": 1.0}, "notes_on_the_results": {"notes": ["Sound, from the elastic constants by VASP's rev-vdW-DF2: in a polycrystal 2.31 km/s lengthwise and 1.27 in shear, from a bulk modulus of 26.3 GPa, a shear modulus of 13.2 GPa and a density of 8.19 g/cm³. Its acoustic impedance is 19.0 MRayl.", "The three waves' speeds in km/s are 2.22, 1.22 and 1.18 along a; 2.79, 1.18 and 1.18 along c. Over all directions they range from 1.18 to 2.79.", "Debye temperature: 136 K, from a mean speed of 1.40 km/s, which is over the single crystal's directions and weights the slowest waves most.", "Cahill's model gives 0.28 W/(m K) at 300 K for the conductivity that its lattice would have as a glass, which is roughly the least that it could have.", "Slack's formula gives 1 W/(m K) at 300 K, for 8 atoms in the primitive cell and a Grüneisen parameter of 1.69, which is only guessed from Poisson's ratio, 0.29. No scattering of phonons was calculated."]}, "run_times": {"this_calculation": ["The learned potential PET-OMat, finite-difference Hessian to precondition DFT's relaxation, 4 runs (8 atoms): 11 s each on 4 vCPUs (AMD EPYC), summing to 44 s.", "VASP, rev-vdW-DF2 relaxation in a fixed cell for the elastic constants, 4 runs (8 atoms, 10×10×10 k-mesh, 3 steps): 8.5 to 19 min each on 16 vCPUs, summing to 54 min.", "Together these used 14 vCPU-hours."]}}